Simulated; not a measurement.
{"material": "amorphous SiO₂/largely crystalline HfO₂ with an oxide layer of 75% Ba and 25% Cs", "family": "dipole layers between amorphous silica and largely crystalline hafnia", "design": {"dopant": "Ba", "codopant": "Cs", "share": 25}, "added_cations_1e14_per_cm2": {"Ba": 5.44, "Cs": 1.81}, "method": "Learned potentials made this structure. NEP89 quenched the two films, and PET-MAD relaxed them, and then, with every mass set to 25 u, melted the middle of the stack at 5000 K, held it at 3200 K for 4.5 ps, cooled it to 1400 K in 9 ps and then to 100 K, and relaxed it. r²SCAN at 500 eV (PAW, Γ point, dipole correction) then relaxed it for up to 12 steps, towards 0.12 eV/Å. Atoms tagged 0 stayed where the potentials put them, and those tagged 2 moved as one body. The undoped stacks' and crystalline oxides' values were calculated beforehand in the DFT code, with the same PAW files. A threshold shift is the vacuum step of a blank, which is the same stack with a layer of HfO₂, less this stack's.", "check_against_measurements": "This method missed its check: for six elements, differences between mean shifts were 0.32 V off, where 0.25 was allowed and predicting no change gives 0.44. That supports a large change's direction, and not its size. The other quantities are unchecked. No measured shift was compared for Ba. No measured shift was compared for Cs.", "limits": "There is no silicon channel, gate metal or fixed charge, and the layer was put at the interface by hand. The potentials have no explicit long-range electrostatics. PET-MAD's energies favour large dipoles more than r²SCAN's do, so it probably exaggerates differences between layers. The slab's free faces can set its gap. The melt's height is fixed by an assumed volume for each oxide, which the added thickness mostly repeats.", "note": "This is one small glass. Its step scatters from glass to glass by 0.6 to 1.2 V, depending on the layer, so only the mean of many is a prediction. A state's shares are as the DFT code divides it among the atoms, and another division would give other shares.", "zero_of_the_shifts": "The blank only adds HfO₂ to HfO₂, which should shift nothing, yet its vacuum step lies 0.26 ± 0.05 V from that of the stack with no layer, for an unknown cause. So the zero of these shifts is unsure by about that much, and those from the blank were mostly more negative than the measured ones.", "threshold_shift_of_all_cells_V": {"mean": -1.542, "standard_error": 0.089, "cells": 127, "mean_from_the_stack_with_no_layer": -1.273}, "r2SCAN": {"vacuum_step_hafnia_less_silica_eV": -2.478, "slab_gap_eV": 3.259, "highest_filled_state_shares": {"O": 0.96, "Si": 0.03, "Hf": 0.0, "Ba": 0.01, "Cs": 0.0}, "lowest_empty_state_shares": {"O": 0.41, "Si": 0.0, "Hf": 0.59, "Ba": 0.0, "Cs": 0.0}, "threshold_shift_V": 0.55, "largest_force_left_eV_per_angstrom": 0.032, "dopants": {"Ba": {"effective_coordination_number": 5.33, "oxygen_bond_angstrom": 2.696, "share_of_its_oxygens_on_Si": 0.53, "share_of_its_oxygens_on_Hf": 0.57}, "Cs": {"effective_coordination_number": 5.91, "oxygen_bond_angstrom": 3.006, "share_of_its_oxygens_on_Si": 0.67, "share_of_its_oxygens_on_Hf": 0.42}}, "Si_O_Si_bridges": 45, "oxygens_on_one_Si": 8, "O_O_bonds": 0}, "structure_from_the_learned_potentials": {"cell_angstrom": [10.5, 10.5, 30.0], "elements": "O O O O Si O O Si Si Si O O Si O O O O Si Si O O O O O Si Si O Si O O O O O Si Si Si O Si Si Si Si O O O O O O Si O O O O O O O O O O Si Si Si O O Si O O Si O O O Si O O O O O Hf O O Hf O O O O Hf O O O O O O O Hf O Hf O Hf O O Hf O O Hf Hf Hf Hf O Hf Hf O O Hf O O Hf O O O O O O Hf Hf O Hf O O O O O Hf Hf Hf O O Hf O Hf O O Hf O O O Ba Cs Ba Ba Ba O O Ba O Cs Ba O O O O", "tags": "101101000001100010010001011001010111111110001101100101011110111010010001211112222122122111112211122211121112211212122121211121121212222212211222111111111111111", "positions_angstrom": [[2.866, 8.984, 9.648], [8.428, 9.501, 7.473], [0.884, 2.467, 9.825], [1.711, 5.976, 10.811], [6.46, 1.243, 5.997], [8.967, 8.245, 11.695], [7.334, 5.438, 5.714], [0.918, 10.482, 6.511], [5.293, 10.36, 8.242], [8.407, 6.592, 6.172], [3.147, 2.494, 6.08], [9.217, 6.068, 12.932], [8.206, 9.391, 10.831], [2.041, 4.934, 6.05], [6.105, 4.55, 7.964], [6.341, 0.931, 7.589], [5.105, 10.285, 9.856], [0.314, 2.493, 8.324], [7.405, 8.448, 8.169], [0.459, 8.078, 9.835], [0.814, 1.424, 7.234], [8.409, 8.034, 5.342], [5.873, 8.886, 7.78], [4.378, 2.23, 12.508], [0.693, 5.272, 6.918], [4.194, 9.119, 10.594], [4.79, 5.477, 9.882], [3.574, 0.929, 6.125], [9.287, 2.164, 8.717], [5.175, 2.901, 10.018], [3.861, 0.274, 7.601], [3.7, 9.685, 12.05], [2.281, 0.068, 5.613], [1.313, 9.327, 9.3], [2.362, 6.275, 12.288], [8.677, 6.601, 11.512], [5.644, 4.557, 12.085], [0.605, 6.485, 9.711], [9.96, 1.213, 10.014], [5.447, 3.004, 11.649], [9.607, 1.995, 15.062], [7.872, 6.982, 7.664], [10.147, 10.115, 5.562], [5.003, 0.852, 5.327], [7.601, 10.339, 12.056], [0.793, 0.133, 10.096], [0.218, 3.897, 7.583], [8.177, 1.36, 12.297], [3.442, 9.154, 14.654], [9.927, 5.966, 6.147], [1.153, 6.205, 8.146], [7.049, 6.372, 11.453], [7.592, 0.254, 5.336], [10.226, 0.755, 15.846], [3.555, 4.084, 8.091], [6.99, 2.411, 12.013], [3.982, 6.272, 12.299], [8.879, 10.481, 9.911], [2.656, 9.251, 13.256], [6.264, 4.364, 6.332], [5.324, 6.163, 11.249], [1.447, 10.297, 13.434], [9.594, 6.025, 10.249], [4.898, 4.13, 9.004], [1.94, 7.791, 12.815], [6.743, 2.852, 5.882], [3.355, 4.049, 6.465], [9.55, 1.754, 11.533], [0.94, 9.397, 7.715], [4.732, 4.597, 5.776], [8.635, 9.6, 5.864], [7.417, 8.493, 9.771], [4.486, 9.495, 22.858], [3.288, 9.426, 18.876], [8.573, 1.45, 13.866], [5.733, 3.805, 20.531], [8.546, 4.225, 17.413], [7.255, 0.749, 24.617], [1.957, 9.494, 22.651], [0.715, 2.496, 24.24], [7.254, 7.752, 24.629], [8.903, 6.056, 18.587], [7.254, 4.244, 24.624], [4.811, 4.25, 24.666], [6.39, 5.603, 20.788], [4.811, 7.744, 24.669], [4.49, 2.498, 22.852], [3.391, 6.154, 18.853], [8.378, 0.682, 21.028], [8.227, 4.553, 20.981], [3.132, 4.169, 21.009], [1.168, 6.734, 15.791], [5.96, 2.496, 24.246], [9.733, 9.495, 22.86], [0.12, 7.135, 17.424], [2.834, 4.062, 15.982], [7.067, 2.251, 20.474], [4.813, 0.748, 24.669], [7.206, 6.004, 22.668], [5.958, 9.495, 24.249], [7.255, 5.393, 16.465], [5.738, 7.904, 20.612], [7.095, 9.475, 20.541], [0.709, 5.996, 24.242], [1.776, 2.524, 20.442], [2.14, 9.797, 20.46], [0.768, 0.685, 20.092], [3.372, 7.746, 23.137], [5.954, 5.997, 24.249], [0.599, 4.456, 20.482], [8.945, 7.716, 16.457], [8.619, 7.748, 23.151], [2.439, 2.49, 18.687], [7.204, 9.497, 22.664], [9.634, 5.974, 20.435], [4.489, 5.998, 22.849], [10.067, 4.25, 24.671], [7.956, 2.812, 18.768], [2.008, 7.749, 24.615], [6.069, 0.613, 19.983], [9.735, 6.0, 22.856], [2.22, 5.886, 20.47], [4.455, 7.831, 19.043], [3.149, 0.849, 21.054], [3.375, 4.247, 23.134], [3.008, 7.765, 20.988], [0.696, 6.94, 19.568], [1.961, 2.498, 22.651], [8.546, 7.576, 21.074], [2.008, 4.243, 24.608], [1.225, 4.718, 15.275], [3.376, 0.746, 23.135], [8.622, 4.248, 23.149], [10.068, 0.748, 24.669], [9.737, 2.5, 22.857], [0.713, 9.494, 24.241], [10.38, 4.746, 16.896], [8.625, 0.747, 23.146], [2.008, 0.744, 24.605], [7.8, 8.888, 18.791], [7.332, 7.258, 17.606], [1.958, 6.002, 22.656], [10.066, 7.744, 24.673], [7.21, 2.502, 22.662], [10.093, 8.453, 14.115], [4.334, 6.52, 15.19], [9.424, 0.337, 18.254], [2.214, 0.028, 16.513], [4.349, 3.857, 18.035], [6.266, 6.021, 18.909], [5.075, 7.804, 10.787], [1.866, 2.176, 12.255], [5.511, 8.064, 17.363], [5.638, 0.396, 14.376], [7.579, 4.546, 13.865], [0.665, 8.973, 17.694], [0.178, 3.059, 14.46], [1.835, 5.18, 13.355], [8.509, 2.834, 15.957]]}, "structure_after_r2SCAN": {"cell_angstrom": [10.5, 10.5, 30.0], "elements": "O O O O Si O O Si Si Si O O Si O O O O Si Si O O O O O Si Si O Si O O O O O Si Si Si O Si Si Si Si O O O O O O Si O O O O O O O O O O Si Si Si O O Si O O Si O O O Si O O O O O Hf O O Hf O O O O Hf O O O O O O O Hf O Hf O Hf O O Hf O O Hf Hf Hf Hf O Hf Hf O O Hf O O Hf O O O O O O Hf Hf O Hf O O O O O Hf Hf Hf O O Hf O Hf O O Hf O O O Ba Cs Ba Ba Ba O O Ba O Cs Ba O O O O", "tags": "101101000001100010010001011001010111111110001101100101011110111010010001211112222122122111112211122211121112211212122121211121121212222212211222111111111111111", "positions_angstrom": [[2.868, 8.929, 9.625], [8.428, 9.501, 7.473], [0.883, 2.442, 9.824], [1.645, 5.91, 10.781], [6.46, 1.243, 5.997], [8.934, 8.224, 11.709], [7.334, 5.438, 5.714], [0.918, 10.482, 6.511], [5.293, 10.36, 8.242], [8.407, 6.592, 6.172], [3.147, 2.494, 6.08], [9.212, 6.034, 12.912], [8.211, 9.359, 10.796], [2.041, 4.934, 6.05], [6.105, 4.55, 7.964], [6.341, 0.931, 7.589], [5.083, 10.267, 9.858], [0.314, 2.493, 8.324], [7.405, 8.448, 8.169], [0.447, 8.068, 9.835], [0.814, 1.424, 7.234], [8.409, 8.034, 5.342], [5.873, 8.886, 7.78], [4.381, 2.193, 12.528], [0.693, 5.272, 6.918], [4.175, 9.094, 10.591], [4.797, 5.477, 9.879], [3.574, 0.929, 6.125], [9.287, 2.164, 8.717], [5.155, 2.9, 10.028], [3.861, 0.274, 7.601], [3.616, 9.656, 12.034], [2.281, 0.068, 5.613], [1.317, 9.307, 9.297], [2.279, 6.203, 12.253], [8.652, 6.578, 11.5], [5.608, 4.541, 12.117], [0.566, 6.474, 9.69], [9.975, 1.189, 9.995], [5.424, 2.992, 11.656], [9.504, 1.787, 15.014], [7.872, 6.982, 7.664], [10.147, 10.115, 5.562], [5.003, 0.852, 5.327], [7.51, 10.323, 11.938], [0.831, 0.116, 10.121], [0.218, 3.897, 7.583], [8.123, 1.311, 12.232], [3.412, 8.961, 14.622], [9.927, 5.966, 6.147], [1.153, 6.205, 8.146], [7.026, 6.341, 11.48], [7.592, 0.254, 5.336], [10.138, 0.529, 15.762], [3.555, 4.084, 8.091], [6.976, 2.415, 11.997], [3.896, 6.214, 12.252], [8.941, 10.414, 9.879], [2.609, 9.143, 13.244], [6.264, 4.364, 6.332], [5.294, 6.142, 11.263], [1.426, 10.207, 13.492], [9.547, 6.029, 10.216], [4.898, 4.13, 9.004], [1.854, 7.719, 12.776], [6.743, 2.852, 5.882], [3.355, 4.049, 6.465], [9.511, 1.712, 11.508], [0.94, 9.397, 7.715], [4.732, 4.597, 5.776], [8.635, 9.6, 5.864], [7.406, 8.455, 9.767], [4.136, 9.143, 22.79], [2.992, 9.084, 18.834], [8.491, 1.277, 13.808], [5.429, 3.471, 20.454], [8.315, 3.946, 17.362], [6.905, 0.397, 24.55], [1.607, 9.141, 22.584], [0.365, 2.143, 24.172], [6.904, 7.399, 24.561], [8.57, 5.752, 18.558], [6.904, 3.892, 24.556], [4.461, 3.897, 24.598], [6.089, 5.26, 20.709], [4.461, 7.391, 24.601], [4.14, 2.145, 22.785], [3.073, 5.806, 18.788], [8.059, 0.347, 20.966], [7.914, 4.198, 20.923], [2.81, 3.826, 20.946], [0.935, 6.597, 15.771], [5.61, 2.144, 24.178], [9.383, 9.143, 22.793], [-0.182, 6.885, 17.375], [2.599, 3.916, 15.933], [6.78, 1.926, 20.387], [4.463, 0.396, 24.601], [6.856, 5.652, 22.601], [5.608, 9.143, 24.182], [6.998, 5.07, 16.431], [5.422, 7.607, 20.552], [6.786, 9.158, 20.46], [0.359, 5.644, 24.174], [1.499, 2.163, 20.345], [1.791, 9.438, 20.373], [0.453, 0.366, 19.999], [3.022, 7.393, 23.07], [5.604, 5.644, 24.182], [0.283, 4.103, 20.366], [8.64, 7.449, 16.392], [8.269, 7.395, 23.083], [2.2, 2.133, 18.603], [6.854, 9.145, 22.597], [9.327, 5.632, 20.388], [4.139, 5.646, 22.782], [9.717, 3.897, 24.603], [7.685, 2.521, 18.711], [1.658, 7.397, 24.548], [5.794, 0.301, 19.852], [9.385, 5.647, 22.789], [1.906, 5.541, 20.388], [4.15, 7.484, 18.989], [2.811, 0.482, 20.982], [3.025, 3.895, 23.066], [2.691, 7.407, 20.927], [0.374, 6.622, 19.534], [1.611, 2.146, 22.584], [8.214, 7.224, 21.015], [1.658, 3.89, 24.541], [1.026, 4.599, 15.194], [3.026, 0.394, 23.067], [8.272, 3.896, 23.081], [9.718, 0.395, 24.601], [9.387, 2.147, 22.789], [0.363, 9.141, 24.174], [10.112, 4.597, 16.8], [8.275, 0.395, 23.078], [1.658, 0.392, 24.538], [7.54, 8.569, 18.742], [7.044, 6.958, 17.554], [1.608, 5.65, 22.588], [9.716, 7.392, 24.605], [6.86, 2.149, 22.595], [10.034, 8.394, 14.126], [4.232, 6.239, 15.067], [9.123, 0.063, 18.12], [2.078, -0.256, 16.505], [4.102, 3.569, 17.938], [5.906, 5.723, 18.846], [5.071, 7.799, 10.86], [1.863, 2.033, 12.215], [5.227, 7.773, 17.336], [5.588, 0.204, 14.264], [7.613, 4.453, 13.806], [0.37, 8.72, 17.688], [0.007, 2.922, 14.427], [1.752, 5.108, 13.33], [8.388, 2.527, 15.966]]}, "run_times": ["melt and quench of 2 cells with the learned potential PET-MAD, 64 runs (159 atoms): 1,975 to 6,452 s each on 4 vCPUs (AMD EPYC, Intel Xeon).", "r²SCAN relaxation, 127 runs (159 atoms): 155 to 1,009 s each on 16 vCPUs (AMD EPYC, Intel Xeon).", "HSE06 single point, 4 runs (159 atoms): 439 to 896 s each on 16 vCPUs (AMD EPYC, Intel Xeon).", "r²SCAN relaxation (159 atoms): 468 s on 16 vCPUs (AMD EPYC)."]}